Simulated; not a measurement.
{"title": "Infrared bands before and after a step. H₂(g) → H* + H*, at an adatom and the nearest rest atom (bare Ga and bare Ga) on GaN(0001)-2×2 with Ga adatoms", "sort": "dissociative adsorption", "process": "epitaxy on GaN from the vapour, or its doping, pretreatment or contamination", "equation": "H₂(g) → H* + H*", "surface": "GaN(0001)-2×2 with Ga adatoms: the face that ends in Ga, with one adatom over a second-layer atom (the T4 site) and one rest atom in each 2×2 unit. It is clean. The site is an adatom and the nearest rest atom (Ga and Ga), which are bare. In the equation, * marks a group on the surface.", "molecules": ["hydrogen"], "series": [{"series": "dissociative adsorption, as the reaction changes (crystal: GaN; face: (0001)-2×2 with metal adatoms; cover of the other sites: none; at an adatom and the nearest rest atom (bare Ga and bare Ga))", "what_changes": "the reaction", "here": "H₂(g) → H* + H*"}, {"series": "dissociative adsorption, as the crystal changes (reaction: H₂(g) → H* + H*; face: (0001)-2×2 with metal adatoms; cover of the other sites: none; site: an adatom and the nearest rest atom)", "what_changes": "the crystal", "here": "GaN, at an adatom and the nearest rest atom (bare Ga and bare Ga)"}, {"series": "dissociative adsorption, as the face changes (reaction: H₂(g) → H* + H*; crystal: GaN; cover of the other sites: none)", "what_changes": "the face", "here": "(0001)-2×2 with metal adatoms, at an adatom and the nearest rest atom (bare Ga and bare Ga)"}], "method": {"structures": "The slab has 8 atomic layers, and was built at the bulk's r²SCAN+rVV10 lattice constants. Its lowest two layers are held, as is the underside's ending of H on three dangling bonds in four and BF₃ on the fourth. The top's reconstruction and cover were chosen, and weren't tested against others. A learned potential (or in a few steps a rule) proposed the step's product, and r²SCAN+rVV10 in our DFT code relaxed it and the surface before the step. Lower forms may exist. The periodic cell is 11.01 by 11.01 Å at 120°, with about 10 Å of vacuum along z. For this record each method relaxed all but the 45 held atoms again, in that same cell, by our quasi-Newton optimiser on VASP's forces, to 0.015 eV/Å unless a doubt says otherwise.", "dft": "Plane-wave PAW DFT in VASP 6.6.1, with a cutoff of 520 eV, a 2×2 mesh of k-points shifted from Γ by 0.5 and 0.5 of a step, Gaussian smearing of 0.02 eV, a dipole correction, and no spin unless a note says so. A value is r²SCAN+rVV10's unless it names another method.", "vibrations": "Each method's force constants are from central differences of its forces, at ±0.03 Å, or ±0.015 Å for an H on C, N, O, F or another H. Only the atoms whose positions are listed move: the added and the reacting groups, some other groups whose bond to H the step stretches, shortens or turns, and some of the atoms that hold them. The others are held in place, and atoms that a translation of the slab relates share their constants.", "bands": "A band gathers nearby modes with one assignment, and gives their summed intensity and their mean wavenumber, weighted by the intensities of r²SCAN+rVV10's modes. Another method's modes, and those with every moving H replaced by D, are matched by overlap, and left out where that is poor. Modes under 300 cm⁻¹ aren't given, nor the slab's own, nor most that are dark because like groups move out of phase. A band's coupling is the kinetic energy that the held neighbours would have as free masses, as a share of its own. It's stated from 4%, where the band is less sure, and the band is left out from 8%, or from 30% for a ligand's own motion. Some that are given still lie among the slab's own phonons, and would mix with them.", "assignments": "Our code makes the assignments, by each bond's share of the potential energy and the bends' kinetic energies. Shares are rough for bends, and for bonds in a ring or a bridge, so a name with a share under half is unsure too. “On” lists a group's bonded neighbours, and a dash says nothing of a bond's order. Symmetric and antisymmetric compare a bridge's bonds to like atoms, and otherwise the like bonds of the atom that is named first. A force constant is the Cartesian one between the bond's two atoms, along the bond, and not a valence one.", "intensities": "An intensity is the usual double-harmonic one, per mole of cells, for only the named directions of the field. The normal one is from the slope of the whole cell's dipole, so it includes the slab's screening, and is that for a field in the vacuum. That slope is found from the forces in fields of ±0.1 V/Å. The in-plane one sums both directions, from PBEsol's Born charges by perturbation theory, with no dipole correction. These are rough on so few k-points, and what their sum misses zero by is taken off the slab's own heavy atoms.", "anharmonicity": "“With anharmonicity” is an estimate for stretches of H, which takes each bond as a Morse oscillator whose exponent is from DFT's forces at ±0.06 Å, with one exponent for all of a carbon's H. It's rough for hydrogen-bonded groups."}, "known_errors": ["Against 31 measured bands of groups on semiconductors, r²SCAN+rVV10's wavenumbers (with anharmonicity for stretches of H, and otherwise harmonic) are a median 0.6% off, or 12 cm⁻¹, with 12 too high. 30 are within 6%, and the worst is 7% off. Of 23 differences of 20 cm⁻¹ or more between like bands, 23 have the right sign, and their median error is 30%. That passed our marks, which were a median of 2.5%, nine in ten within 6%, four signs in five, and differences to 50%.", "Intensities weren't checked on surfaces. In 21 measured bands of 8 small gases, r²SCAN+rVV10's are a median 18% off, and lie between 0.7 and 1.6 times the measured ones, which are themselves unsure by 10 to 20%.", "On 10 structures, letting one more shell of atoms move moved the bands above 1200 cm⁻¹ by a median of under 0.1% (at most 0.9%), and moved or split the lower ones by a median 0.7% (at most 7.4%). The former's intensities of over 10 km/mol changed by a median of under 1% (at most 87%).", "On 10 structures, a cutoff of 800 eV with finer grids (or on a metal a finer k-mesh and semicore shells) moved the bands above 1200 cm⁻¹ by a median 0.4% (at most 0.9%), and moved or split the lower ones by a median 0.2% (at most 2.1%). The former's intensities of over 10 km/mol changed by a median 3% (at most 25%).", "Wavenumbers are unscaled, and are for this one structure at rest, with its periodic images moving in phase. Overtones, Fermi resonances, line widths, temperature, other conformers and sites, and coupling to groups that are held are all left out."], "after_the_step": {"moving_atoms": "GaH₂", "modes_given": "6 of 9", "bands": [{"assignment": "Ga–H stretch of GaH on three N", "at": "Ga3", "modes": 1, "harmonic_per_cm": {"r²SCAN+rVV10": 1970, "rev-vdW-DF2": 1905, "PBEsol": 1920}, "with_anharmonicity_per_cm": 1899, "harmonic_with_D_per_cm": 1402, "normal_intensity_km_per_mol": {"r²SCAN+rVV10": 14, "rev-vdW-DF2": 13, "PBEsol": 12}, "in_plane_intensity_km_per_mol": {"PBEsol": 0.0}, "bond_Å": {"r²SCAN+rVV10": 1.551, "rev-vdW-DF2": 1.563, "PBEsol": 1.557}, "force_constant_eV_per_Å2": 12.8}, {"assignment": "antisymmetric stretch of H on two Ga", "at": "H121", "share_percent": 51, "mixed_with": "symmetric stretch of H on two Ga (49%)", "modes": 1, "harmonic_per_cm": {"r²SCAN+rVV10": 1351, "rev-vdW-DF2": 1346, "PBEsol": 1324}, "harmonic_with_D_per_cm": 956, "normal_intensity_km_per_mol": {"r²SCAN+rVV10": 11, "rev-vdW-DF2": 12, "PBEsol": 10}, "in_plane_intensity_km_per_mol": {"PBEsol": 590}}, {"assignment": "symmetric stretch of H on two Ga", "at": "H121", "share_percent": 51, "mixed_with": "antisymmetric stretch of H on two Ga (49%)", "modes": 1, "harmonic_per_cm": {"r²SCAN+rVV10": 1057, "rev-vdW-DF2": 941, "PBEsol": 1026}, "harmonic_with_D_per_cm": 748, "normal_intensity_km_per_mol": {"r²SCAN+rVV10": 0.8, "rev-vdW-DF2": 1.1, "PBEsol": 0.9}, "in_plane_intensity_km_per_mol": {"PBEsol": 1200}}, {"assignment": "wag of H on two Ga", "at": "H121", "share_percent": 68, "mixed_with": "bend of GaH on three N (32%)", "coupling_percent": 5, "modes": 1, "harmonic_per_cm": {"r²SCAN+rVV10": 607, "rev-vdW-DF2": 583, "PBEsol": 563}, "harmonic_with_D_per_cm": 430, "normal_intensity_km_per_mol": {"r²SCAN+rVV10": 0.0, "rev-vdW-DF2": 0.0, "PBEsol": 0.0}, "in_plane_intensity_km_per_mol": {"PBEsol": 31}}, {"assignment": "bend of GaH on three N", "at": "Ga3", "mixed_with": "wag of H on two Ga (16%)", "coupling_percent": 5, "modes": 2, "harmonic_per_cm": {"r²SCAN+rVV10": 584, "rev-vdW-DF2": 562, "PBEsol": 545}, "range_per_cm": [576, 593], "harmonic_with_D_per_cm": 414, "normal_intensity_km_per_mol": {"r²SCAN+rVV10": 0.0, "rev-vdW-DF2": 0.0, "PBEsol": 0.0}, "in_plane_intensity_km_per_mol": {"PBEsol": 840}}], "agreement": "rev-vdW-DF2's wavenumbers lie a mean 4.5% below r²SCAN+rVV10's, and it agrees on the order of 1 of 1 pair of bands 20 to 200 cm⁻¹ apart. PBEsol's wavenumbers lie a mean 4.3% below r²SCAN+rVV10's, and it agrees on the order of 1 of 1 pair of bands 20 to 200 cm⁻¹ apart.", "positions_Å": "Ga3 0.90 1.59 15.32; H121 3.86 2.85 16.79; H122 0.98 1.59 16.87"}, "difference_spectrum": {"about": "r²SCAN+rVV10's harmonic spectrum of the moving groups alone, after the step less before, for a field along the normal, with Gaussian lines 20 cm⁻¹ wide at half height. These are its largest peaks above 950 cm⁻¹ that come from the bands given, each as the km/mol of one line of the same height. A band that only shifts makes a loss beside a gain, though one of the two can be too low or too weak to be listed. Gases aren't included. Nor are any groups that were held, whose intensities can change by as much or more, as an adsorbate screens or turns them.", "peaks": [{"per_cm": 1970, "gain": 14, "mostly": "Ga–H stretch of GaH on three N"}, {"per_cm": 1351, "gain": 11, "mostly": "antisymmetric stretch of H on two Ga"}]}, "notes": ["No bands were calculated before the step, where the reacting site has only bare atoms."], "run_times": ["r²SCAN+rVV10 relaxation in VASP, after a rough warm-up in PBEsol (122 atoms): 3,537 s on 32 vCPUs (AMD EPYC).", "r²SCAN+rVV10 force constants and dipole derivatives by finite differences in VASP, after a rough warm-up in PBEsol, 2 runs (122 atoms): 4,184 to 7,334 s each on 32 vCPUs (AMD EPYC).", "r²SCAN+rVV10 forces in two fields along the normal in VASP, after a rough warm-up in PBEsol (122 atoms): 2,007 s on 32 vCPUs (AMD EPYC).", "rev-vdW-DF2 relaxation in VASP, after a rough warm-up in PBEsol (122 atoms): 2,663 s on 32 vCPUs (AMD EPYC).", "rev-vdW-DF2 force constants and dipole derivatives by finite differences in VASP, after a rough warm-up in PBEsol (122 atoms): 4,960 s on 32 vCPUs (AMD EPYC).", "rev-vdW-DF2 forces in two fields along the normal in VASP, after a rough warm-up in PBEsol (122 atoms): 992 s on 32 vCPUs (AMD EPYC).", "PBEsol relaxation in VASP, after a rough warm-up in PBEsol (122 atoms): 851 s on 32 vCPUs (Intel Xeon).", "PBEsol force constants and dipole derivatives by finite differences in VASP, after a rough warm-up in PBEsol (122 atoms): 3,416 s on 32 vCPUs (Intel Xeon).", "PBEsol Born charges by perturbation theory in VASP, after a rough warm-up in PBEsol (122 atoms): 5,440 s on 32 vCPUs (Intel Xeon).", "PBEsol forces in two fields along the normal in VASP, after a rough warm-up in PBEsol (122 atoms): 1,279 s on 32 vCPUs (AMD EPYC)."]}